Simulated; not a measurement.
{"material": "amorphous Ba₀.₆Si₀.₄O₁.₂N₀.₁₃ on GaSb", "family": "amorphous insulators on silicon, germanium and other cubic channels", "design": {"channel": "GaSb", "host": "Ba", "guest": "Si", "share": 0.4, "nitrogen": 0.1}, "what": "one cell of amorphous Ba₀.₆Si₀.₄O₁.₂N₀.₁₃", "formula": "Ba27N6O54Si18", "method": "Quenched from the melt with the learned potential PET-MAD, which also gave the vibrations, and relaxed with its cell in r²SCAN (our DFT code). The gap with vibrations is from one snapshot, so its difference from the gap at rest is noisy. A gap is at Γ. It passes over one filled level for every 20 anions, and up to as many empty ones that are spread over fewer than ten atoms. The optical permittivity is from r²SCAN in VASP.", "check_against_measurements": {"summary": "This method failed its check, against internal photoemission from one group on 12 channels and photoemission from seven groups on silicon. Between channels, a change in the insulator's conduction edge over the channel's valence edge was 0.68 eV off (root mean square), where 0.5 was allowed and predicting no change gives 0.70. A change of insulator was 0.69 eV off for electrons, against 0.64, and 0.87 for holes, against 0.92. Without silica, both were about twice as far off as predicting no change. Against internal photoemission, the conduction edges of insulators other than silica lay 0.5 eV too low on silicon, on average, and 0.5 eV too high on germanium. Barriers for holes were 0.7 eV too high on average, and Al₂O₃'s and HfO₂'s on silicon 0.9 to 2.3 eV too high. Nine of the alloy channels weren't compared, SiGe among them. The channel's gap, which the barrier for electrons subtracts, is unchecked, as are the density, the permittivity and the bonds.", "properties": {}}, "caveats": ["By our own rule, a cell is partly crystallised if its cations' strongest Bragg peak is over half a perfect crystal's. Glassy ones have 0.15 to 0.4 of it, and some lie between.", "The hybrid's gaps of these glasses can miss those of real films by about 2 eV either way. Silica's is 9.9 eV against a measured 8.9 (Afanas'ev and Stesmans, 2000)."], "quench_ps": 13.8, "partly_crystallised": false, "density_g_cm3": 4.397, "optical_permittivity_zz": 3.007, "gap_ev": {"r2scan": 2.868, "hse06": 3.684, "dielectric_dependent_pbe0": 5.051, "dielectric_dependent_pbe0_with_vibrations": 4.954}, "cations": {"Ba": {"anions_around": 5.852, "median_bond_angstrom": 2.725}, "Si": {"anions_around": 4.0, "median_bond_angstrom": 1.649}}, "largest_force_left_ev_angstrom": 0.043, "structure_from_learned_potential": {"lattice_angstrom": [[12.484, 0.0, 0.0], [0.0, 12.484, 0.0], [0.0, 0.0, 12.484]], "sites_fractional": [["O", 0.7776, 0.6126, 0.8444], ["Si", 0.7067, 0.4717, 0.1712], ["O", 0.4297, 0.8287, 0.922], ["O", 0.821, 0.2217, 0.4443], ["O", 0.1772, 0.3301, 0.7186], ["O", 0.0491, 0.0036, 0.7523], ["Ba", 0.791, 0.4335, 0.4582], ["Ba", 0.3754, 0.9362, 0.3103], ["Ba", 0.7725, 0.2232, 0.2027], ["Ba", 0.4572, 0.2911, 0.2396], ["Ba", 0.956, 0.5255, 0.7208], ["Ba", 0.0819, 0.2249, 0.3223], ["Ba", 0.2445, 0.1116, 0.0771], ["N", 0.5657, 0.9588, 0.4622], ["O", 0.9705, 0.1594, 0.167], ["O", 0.0762, 0.9873, 0.9628], ["Ba", 0.9941, 0.9572, 0.1415], ["N", 0.8095, 0.43, 0.2493], ["O", 0.0415, 0.0408, 0.4489], ["Ba", 0.7184, 0.2865, 0.8619], ["O", 0.1668, 0.5681, 0.8071], ["O", 0.435, 0.2, 0.0288], ["Si", 0.4481, 0.2474, 0.9094], ["Ba", 0.9632, 0.5436, 0.1944], ["O", 0.238, 0.2779, 0.1838], ["O", 0.8758, 0.7847, 0.4554], ["O", 0.389, 0.9455, 0.0922], ["Si", 0.2153, 0.4087, 0.1756], ["O", 0.1695, 0.0147, 0.2745], ["Si", 0.2224, 0.2265, 0.7946], ["Si", 0.428, 0.7421, 0.8215], ["Ba", 0.0326, 0.8684, 0.6024], ["O", 0.3357, 0.3572, 0.5767], ["Ba", 0.6522, 0.9418, 0.6731], ["O", 0.7866, 0.0618, 0.5708], ["O", 0.723, 0.2569, 0.6391], ["N", 0.1364, 0.165, 0.8707], ["O", 0.7248, 0.9944, 0.8525], ["Ba", 0.5076, 0.2405, 0.6431], ["Si", 0.1689, 0.6843, 0.7465], ["Si", 0.0345, 0.0684, 0.8651], ["N", 0.9113, 0.1187, 0.8874], ["Si", 0.796, 0.7391, 0.5516], ["Ba", 0.5095, 0.5205, 0.0338], ["O", 0.3498, 0.5602, 0.5102], ["Si", 0.8059, 0.0491, 0.9419], ["O", 0.3319, 0.4687, 0.1625], ["Ba", 0.3378, 0.7649, 0.5582], ["O", 0.6159, 0.1669, 0.4867], ["O", 0.8954, 0.7629, 0.2371], ["Ba", 0.228, 0.9198, 0.8543], ["O", 0.6693, 0.7731, 0.5251], ["O", 0.4673, 0.6244, 0.8553], ["Si", 0.1218, 0.9612, 0.3841], ["O", 0.2545, 0.7939, 0.0327], ["O", 0.6208, 0.5601, 0.2262], ["O", 0.5057, 0.4594, 0.6223], ["N", 0.1457, 0.688, 0.6173], ["O", 0.4974, 0.7883, 0.7234], ["O", 0.8672, 0.4297, 0.9061], ["Ba", 0.8886, 0.8054, 0.8662], ["O", 0.2786, 0.1756, 0.6798], ["O", 0.4865, 0.7656, 0.4076], ["O", 0.6765, 0.8316, 0.3228], ["O", 0.5068, 0.1576, 0.8346], ["O", 0.2161, 0.9063, 0.4543], ["Ba", 0.6284, 0.6135, 0.7046], ["Ba", 0.3442, 0.476, 0.775], ["Ba", 0.56, 0.025, 0.9928], ["Si", 0.5708, 0.0768, 0.3954], ["O", 0.5073, 0.3615, 0.8883], ["O", 0.3014, 0.7313, 0.7762], ["Ba", 0.4384, 0.5973, 0.2998], ["Si", 0.5973, 0.8329, 0.4235], ["O", 0.8266, 0.8058, 0.659], ["Ba", 0.9757, 0.2002, 0.6113], ["O", 0.4691, 0.4106, 0.4127], ["Ba", 0.997, 0.2885, 0.0063], ["O", 0.9626, 0.4054, 0.571], ["O", 0.1557, 0.2614, 0.5128], ["O", 0.4538, 0.1176, 0.356], ["Ba", 0.1419, 0.6292, 0.9988], ["Si", 0.7401, 0.1781, 0.5363], ["O", 0.8307, 0.9454, 0.021], ["Ba", 0.7035, 0.7421, 0.1513], ["N", 0.7392, 0.5421, 0.0544], ["Si", 0.3792, 0.8206, 0.0515], ["O", 0.9339, 0.6222, 0.9834], ["O", 0.8, 0.6129, 0.5723], ["O", 0.4517, 0.7383, 0.1192], ["O", 0.1477, 0.4409, 0.2837], ["Si", 0.826, 0.5492, 0.9513], ["O", 0.0367, 0.8612, 0.3494], ["O", 0.135, 0.4354, 0.0745], ["O", 0.6549, 0.0832, 0.2966], ["Ba", 0.8193, 0.9858, 0.3795], ["Si", 0.9565, 0.7551, 0.35], ["Ba", 0.1273, 0.5141, 0.4797], ["O", 0.6273, 0.369, 0.1367], ["O", 0.0957, 0.7659, 0.8199], ["O", 0.3237, 0.2742, 0.8623], ["Si", 0.235, 0.28, 0.6066], ["O", 0.0117, 0.6433, 0.3727], ["O", 0.7325, 0.14, 0.0056], ["Si", 0.4214, 0.4538, 0.5225]]}, "structure_after_r2scan": {"lattice_angstrom": [[12.414, -0.304, -0.187], [-0.304, 12.531, 0.414], [-0.187, 0.414, 12.554]], "sites_fractional": [["O", 0.7684, 0.6134, 0.8433], ["Si", 0.7104, 0.4791, 0.1762], ["O", 0.4437, 0.828, 0.9145], ["O", 0.812, 0.2422, 0.4319], ["O", 0.165, 0.309, 0.7346], ["O", 0.0499, 0.0122, 0.7469], ["Ba", 0.8058, 0.454, 0.4521], ["Ba", 0.3838, 0.9202, 0.2906], ["Ba", 0.7719, 0.2353, 0.2058], ["Ba", 0.46, 0.2942, 0.2509], ["Ba", 0.9493, 0.5464, 0.7282], ["Ba", 0.0863, 0.2123, 0.3336], ["Ba", 0.2557, 0.1169, 0.0905], ["N", 0.5672, 0.953, 0.4611], ["O", 0.9665, 0.1579, 0.1772], ["O", 0.0498, 0.951, 0.9528], ["Ba", 0.974, 0.9625, 0.1373], ["N", 0.8175, 0.4333, 0.2479], ["O", 0.039, 0.0034, 0.4021], ["Ba", 0.7057, 0.296, 0.8469], ["O", 0.1712, 0.5711, 0.8022], ["O", 0.4471, 0.2038, 0.04], ["Si", 0.4508, 0.2591, 0.9203], ["Ba", 0.9688, 0.5453, 0.1888], ["O", 0.2414, 0.277, 0.2014], ["O", 0.8854, 0.7876, 0.4566], ["O", 0.3912, 0.9406, 0.0722], ["Si", 0.2154, 0.406, 0.1851], ["O", 0.1749, 0.9789, 0.2441], ["Si", 0.2246, 0.2127, 0.8134], ["Si", 0.4314, 0.7469, 0.8152], ["Ba", 0.0496, 0.8823, 0.5954], ["O", 0.3086, 0.3568, 0.5818], ["Ba", 0.6644, 0.9427, 0.6695], ["O", 0.7883, 0.077, 0.5639], ["O", 0.7166, 0.2636, 0.6231], ["N", 0.1502, 0.1361, 0.8949], ["O", 0.7086, 0.0506, 0.8345], ["Ba", 0.4989, 0.2338, 0.6294], ["Si", 0.1741, 0.6902, 0.7391], ["Si", 0.0359, 0.0552, 0.8653], ["N", 0.922, 0.1201, 0.8787], ["Si", 0.8036, 0.7448, 0.5548], ["Ba", 0.5129, 0.5288, 0.0347], ["O", 0.3477, 0.5595, 0.5064], ["Si", 0.8031, 0.0668, 0.9274], ["O", 0.3315, 0.472, 0.1624], ["Ba", 0.3457, 0.7686, 0.5518], ["O", 0.6076, 0.1647, 0.4778], ["O", 0.8943, 0.7751, 0.2417], ["Ba", 0.2298, 0.9157, 0.8687], ["O", 0.6777, 0.7777, 0.524], ["O", 0.4588, 0.6255, 0.8507], ["Si", 0.1322, 0.9307, 0.36], ["O", 0.2736, 0.7685, 0.0269], ["O", 0.6305, 0.5606, 0.2362], ["O", 0.4901, 0.4499, 0.6324], ["N", 0.1493, 0.6951, 0.6096], ["O", 0.5051, 0.7915, 0.7174], ["O", 0.8548, 0.4331, 0.9174], ["Ba", 0.9014, 0.8084, 0.8668], ["O", 0.2806, 0.1713, 0.7009], ["O", 0.4918, 0.7578, 0.4042], ["O", 0.677, 0.8428, 0.3197], ["O", 0.5062, 0.181, 0.8417], ["O", 0.2335, 0.9107, 0.4419], ["Ba", 0.6205, 0.6132, 0.7008], ["Ba", 0.3383, 0.47, 0.7776], ["Ba", 0.5696, 0.0384, 0.9984], ["Si", 0.566, 0.0725, 0.3903], ["O", 0.5048, 0.3783, 0.8996], ["O", 0.3035, 0.7478, 0.7696], ["Ba", 0.4441, 0.5911, 0.3023], ["Si", 0.6009, 0.8331, 0.421], ["O", 0.8406, 0.8142, 0.6554], ["Ba", 0.9509, 0.2163, 0.6491], ["O", 0.4551, 0.3994, 0.4289], ["Ba", 0.9853, 0.2807, 0.0086], ["O", 0.9645, 0.4175, 0.5933], ["O", 0.1322, 0.2303, 0.5383], ["O", 0.4467, 0.1044, 0.3456], ["Ba", 0.1482, 0.614, 0.9925], ["Si", 0.7345, 0.1892, 0.5232], ["O", 0.805, 0.9516, 0.0002], ["Ba", 0.7018, 0.749, 0.1527], ["N", 0.7415, 0.5566, 0.0598], ["Si", 0.3953, 0.8151, 0.0424], ["O", 0.9377, 0.6236, 0.9734], ["O", 0.799, 0.6186, 0.5832], ["O", 0.4753, 0.7458, 0.1191], ["O", 0.1542, 0.4394, 0.2914], ["Si", 0.8211, 0.5532, 0.9533], ["O", 0.0707, 0.8093, 0.3532], ["O", 0.1288, 0.4245, 0.0841], ["O", 0.6493, 0.0876, 0.2929], ["Ba", 0.8189, 0.992, 0.3817], ["Si", 0.953, 0.7427, 0.3544], ["Ba", 0.1231, 0.5205, 0.4855], ["O", 0.6242, 0.3786, 0.1454], ["O", 0.0983, 0.7641, 0.8072], ["O", 0.3212, 0.2745, 0.8797], ["Si", 0.2182, 0.2663, 0.6232], ["O", 0.9679, 0.6174, 0.379], ["O", 0.7563, 0.1611, 0.9997], ["Si", 0.4062, 0.4489, 0.5296]]}, "run_times": ["r²SCAN and HSE06 on the channel's crystal in our DFT code (8 atoms): 64 s on 16 vCPUs (AMD EPYC).", "melt, quench and vibrations of the glass with PET-MAD, 6 runs (105 atoms): 956 to 3,351 s each on 4 vCPUs (AMD EPYC, Intel Xeon).", "r²SCAN relaxation of the glass in our DFT code, 6 runs (105 atoms): 312 to 780 s each on 16 vCPUs (Intel Xeon).", "levels of the glass in our DFT code, once with HSE06 and twice with dielectric-dependent PBE0, 6 runs (105 atoms): 253 to 724 s each on 16 vCPUs (AMD EPYC, Intel Xeon).", "melt and quench of the insulator on the channel with PET-MAD, 10 runs (251 atoms): 572 to 1,779 s each on 16 vCPUs (AMD EPYC, Intel Xeon).", "r²SCAN relaxation of the stack in our DFT code, 10 runs (251 atoms): 363 to 861 s each on 16 vCPUs (AMD EPYC, Intel Xeon)."]}